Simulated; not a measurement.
{"material": "amorphous Zn₆₇Ge₂₅In₈ oxide", "nominal_atomic_percent": {"Ge": 10.92, "In": 3.49, "O": 56.33, "Zn": 29.26}, "how_its_cells_were_made": "The learned potential PET-MAD-S 1.6 cooled 6 melts of about 103 atoms (starting temperature 2800 to 3700 K) at 61 to 81 K/ps, with its pressure corrected to DFT's, to 45% of their starting temperature, and then to 300 K in a few ps. VASP, in r²SCAN+rVV10 without spin, then relaxed each glass's atoms and volume at 0 K. Springs kept the hot anions from pairing. So fast a quench leaves more disorder than a real glass has, and the composition may really crystallise or unmix.", "cell": "Number 1 of 6. One cell's values scatter about the glass's.", "atoms_in_the_cell": {"Ge": 11, "In": 4, "O": 58, "Zn": 30}, "structure": {"method": "A learned potential's quench, last relaxed in r²SCAN+rVV10 by our DFT code.", "cubic_cell_side_angstrom": 10.996, "positions_angstrom": {"Ge": [[2.2, 5.91, 3.83], [5.74, 2.25, 10.37], [4.3, 6.25, 6.03], [6.25, 9.7, 9.37], [2.09, 9.59, 1.78], [10.03, 0.97, 6.36], [0.65, 6.44, 6.53], [7.39, 10.26, 6.6], [9.16, 9.97, 2.57], [4.1, 7.06, 1.4], [7.14, 6.48, 9.12]], "In": [[9.48, 4.96, 10.97], [0.44, 0.01, 8.76], [6.09, 3.45, 7.62], [0.8, 8.14, 10.0]], "O": [[1.29, 4.4, 3.69], [4.05, 2.47, 3.05], [0.17, 4.75, 6.47], [4.63, 2.91, 9.2], [9.07, 3.64, 3.35], [10.43, 7.55, 5.93], [6.0, 5.18, 8.92], [6.23, 7.98, 9.02], [8.41, 6.39, 7.91], [0.26, 6.35, 10.82], [4.72, 7.54, 4.89], [7.81, 6.58, 4.48], [3.18, 8.46, 0.92], [10.04, 1.7, 7.95], [4.89, 2.21, 6.45], [7.11, 2.23, 9.23], [9.74, 5.71, 1.89], [6.36, 5.13, 2.6], [5.72, 5.23, 6.26], [6.99, 9.94, 10.93], [2.12, 1.98, 4.89], [3.26, 10.08, 6.19], [0.62, 9.09, 0.99], [8.07, 8.7, 6.41], [8.41, 0.5, 5.86], [3.83, 7.0, 7.56], [4.93, 0.85, 0.08], [2.55, 4.65, 8.74], [7.98, 3.76, 6.56], [4.47, 6.05, 0.03], [9.48, 0.62, 2.16], [10.24, 4.14, 9.25], [2.17, 1.13, 8.96], [0.3, 10.76, 6.53], [6.16, 3.26, 0.74], [10.24, 2.25, 5.24], [2.15, 9.69, 3.58], [4.92, 10.4, 2.99], [9.11, 2.92, 0.47], [6.96, 2.04, 3.55], [7.41, 10.54, 8.33], [9.12, 8.76, 1.29], [7.74, 6.13, 10.73], [5.63, 7.69, 1.96], [1.95, 6.96, 5.4], [4.68, 10.23, 8.73], [10.12, 9.13, 9.1], [3.37, 4.98, 5.12], [0.84, 2.79, 1.58], [0.84, 6.91, 8.17], [5.9, 10.51, 5.76], [2.06, 9.51, 9.17], [10.14, 0.47, 10.37], [1.08, 7.06, 3.01], [2.53, 0.14, 1.08], [10.11, 9.34, 3.91], [7.53, 9.81, 3.24], [3.54, 5.99, 2.67]], "Zn": [[8.31, 2.28, 2.11], [4.15, 9.4, 4.52], [6.0, 6.76, 3.65], [8.99, 2.01, 9.7], [3.86, 2.98, 5.05], [4.08, 5.7, 9.13], [0.83, 3.36, 5.32], [9.06, 9.83, 10.65], [8.84, 8.14, 4.72], [6.4, 0.29, 3.98], [8.28, 2.78, 4.87], [9.67, 3.85, 7.49], [10.75, 4.11, 2.5], [2.71, 2.86, 8.92], [6.19, 5.23, 0.62], [0.86, 5.2, 9.28], [3.28, 8.86, 7.77], [6.27, 9.48, 1.72], [7.61, 5.74, 6.19], [0.77, 8.44, 4.36], [4.52, 0.41, 6.97], [8.25, 5.34, 3.04], [9.49, 8.08, 7.64], [3.28, 0.02, 10.13], [10.75, 1.48, 0.87], [5.7, 3.35, 2.72], [10.7, 7.36, 1.62], [2.16, 2.61, 2.86], [4.2, 0.85, 1.92], [1.88, 0.16, 5.38]]}}, "density": {"method": "The volume that VASP's r²SCAN+rVV10 gave after the learned potential's quench.", "known_error": "It was 4% from the measured density (root mean square) in 45 oxide glasses and dense films.", "g_per_cm3": 5.18}, "thermal_conductivity": {"method": "Calculated by the harmonic theory of Allen and Feldman, in r²SCAN+rVV10 without spin, by our plane-wave PAW DFT code. That relaxed the cell's atoms again at its volume, to 0.003 eV/Å, and found its force constants by perturbation theory, at 500 eV and Γ. They were interpolated to 4×4×4 wavevectors, with the long-ranged forces of the Born charges. A mode's diffusivity sums its couplings to the others by the heat flux, and we gave that sum's delta function a Gaussian's standard deviation of 0.93 meV, which is four spacings of the lower half of the modes. The modes have Bose–Einstein statistics, and the structure is frozen at every temperature. Anharmonicity, the long free paths of sound waves, any electrons' heat and a film's interfaces are left out.", "known_error": "It usually reads low, and it failed its check on films. For about 55 bulk oxide glasses at room temperature, it gave a median 0.8 of the measured value, and 0.65 to 1.1 for eight in ten. About a quarter of those were measured as diffusivities, which we multiplied by our own heat capacities. For 19 oxide and nitride films the median was 0.8 too, but that range was 0.5 to 1.6, and it predicted the changes between one laboratory's films no better than assuming none. In–Zn and In–Ga–Zn oxides read 0.45 to 0.75, and no oxide of Hf or Zr could be checked. Other temperatures are nearly unchecked, and the cold values can be much lower still, as Si₃N₄'s was at 100 K.", "at_300_k_w_per_m_k": 0.689, "along_x_y_and_z_at_300_k_w_per_m_k": [0.681, 0.677, 0.707], "by_temperature_w_per_m_k": {"100 K": 0.434, "150 K": 0.543, "200 K": 0.612, "250 K": 0.657, "300 K": 0.689, "400 K": 0.727, "500 K": 0.747, "600 K": 0.76}}, "dielectric_response": {"method": "Perturbation theory in r²SCAN+rVV10 by our DFT code, on a shifted 2×2×2 mesh, with the ions' part from the harmonic modes at Γ. One soft mode can dominate that part in a cell.", "known_error": "These weren't themselves checked against measurements. In 356 oxide cells both constants were a median 2% above those of a method in VASP, whose static constant erred by about 25% against measured oxides. That one was 1.6 to 1.8 times too high for five of nine films with much La or Zr, and only 0.4 to 0.6 of the four highest measured constants, those of Nb₂O₅, SrTa₂O₆, LaLuO₃ and a bismuth borate.", "electronic_dielectric_constant": 3.72, "static_dielectric_constant": 11.4, "mean_born_charges_e": {"Ge": 3.28, "In": 3.14, "O": -1.93, "Zn": 2.1}}, "run_times": ["r²SCAN+rVV10 relaxation, perturbation theory with a field and Allen–Feldman sums in our DFT code (103 atoms): 674 s on 16 vCPUs (AMD EPYC)."]}